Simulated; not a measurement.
{"material": "Nb₂AlC on Si(001)", "family": "metallic compounds on silicon and germanium", "design": {"semiconductor": "Si", "face": "(001)", "contact": "Nb2AlC"}, "name": "Nb₂AlC on Si(001)", "semiconductor": "Si", "semiconductor_face": "(001)", "contact": "Nb2AlC", "contact_structure": "MAX phase", "contact_space_group": "P6_3/mmc", "spin": "none, so any magnetic order is left out", "terminating_element": null, "segregated_element": null, "method": "Periodic cells of alternating semiconductor and contact, each with two interfaces and its own orientation of the contact, which takes the strain. The learned potential PET-MAD chose each cell's endings and arrangement. Our DFT code then relaxed all but the semiconductor's middle in r²SCAN (PAW, 480 eV). A barrier joins r²SCAN's Fermi level to the bulk's HSE06 band edges through the electrostatic potential in that middle, with spin–orbit coupling in the valence edge. It and the interface energy are means of the cell's two interfaces. The interface energy is against the bulk semiconductor and the strained contact, whose strain energy is the learned potential's, at the chemical potentials given, which are in the middle of any range that is left free, and against the pure element for any added atoms. That with no reservoir has each cell at the potentials that favour it least, of those that the two crystals allow. A relaxation has settled once its forces are under 0.12 eV/Å and the next step promises under 0.03 eV, or once they are under 0.35 eV/Å and two steps have gained under 0.03 eV.", "check_against_measurements": {"summary": "This method failed its comparison with measurements on such contacts. Against published barriers of 12 compound contacts on Si and Ge, half of them sputtered nitrides and most with one reading, it was 0.30 eV off (root mean square). The difference between two contacts was 0.36 eV off, which is worse than the 0.26 eV of predicting none, and had the right sign in only 7 of 18 pairs that differ by 0.2 eV or more. Three of the nitrides, including the worst miss, had an amorphous layer at the interface, which the calculation lacks, but it fails without them too. SiGe and interface energies are unchecked. So these values are this method's, and aren't known to be a real contact's.", "properties": {}}, "notes": ["every interface is clean and at 0 K; the search lets the outer 3 to 4 Å of each crystal mix, which for a reactive metal can take up most or all of the contact, as that may be only 11 Å thick", "the search is short and can miss the lowest arrangement, and the barriers have no image lowering or band bending", "the k-mesh is shifted to leave out the zone's centre, so states at a band's very edge aren't sampled; a negative barrier means that the Fermi level lies in the band, and its size is rough", "VASP supplied the band edges' small steps from the k-mesh to the true extrema, and the spin–orbit shift"], "electron_barrier_eV": 0.38, "hole_barrier_eV": 0.74, "hse06_band_gap_eV": 1.12, "interface_energy_J_per_m2": 0.62, "interface_energy_with_no_reservoir_J_per_m2": 1.57, "values_are": "means over the cells", "cells_without_a_result": 0, "barrier_standard_error_eV": 0.13, "barrier_standard_error_is": "from these cells' scatter", "chemical_potentials_against_the_elements_eV": {"Si": 0.0, "Nb": -0.42, "Al": -0.83, "C": -0.83}, "cells": [{"contact_face": "(0001)", "contact_strains_percent": [5.1, 1.1], "area_angstrom2": 44.4, "formula": "C20Al15Nb41Si49", "electron_barrier_eV": 0.51, "hole_barrier_eV": 0.61, "interface_energy_J_per_m2": 0.5, "rough_electron_barriers_at_the_semiconductors_upper_and_lower_faces_from_the_field_in_its_middle_eV": [0.43, 0.59], "k_mesh": [6, 4, 1], "largest_force_eV_per_angstrom": 0.088, "relaxation_settled": true, "thickest_mixed_layer_angstrom": 0.3, "contact_atoms": 76, "contact_atoms_over_3.6_angstrom_from_the_semiconductors": 59, "structure_from_the_learned_potential": {"lattice_angstrom": [[3.846, 3.846, 0.0], [-7.693, 3.846, 0.0], [3.506, -1.473, 47.249]], "species": ["Nb", "Nb", "Nb", "Nb", "Nb", "C", "C", "C", "C", "C", "Nb", "Nb", "Nb", "Nb", "Nb", "Si", "Si", "Si", "Si", "Si", "Si", "Si", "Si", "Si", "Si", "Si", "Si", "Si", "Si", "Si", "Si", "Si", "Si", "Si", "Si", "Si", "Si", "Si", "Si", "Si", "Si", "Si", "Si", "Si", "Si", "Si", "Si", "Si", "Si", "Si", "Si", "Si", "Si", "Si", "Si", "Si", "Si", "Si", "Si", "Si", "Nb", "Si", "Si", "Si", "Si", "Nb", "Nb", "Nb", "Nb", "Nb", "C", "C", "C", "C", "C", "Nb", "Nb", "Nb", "Nb", "Nb", "Al", "Al", "Al", "Al", "Al", "Nb", "Nb", "Nb", "Nb", "Nb", "C", "C", "C", "C", "C", "Nb", "Nb", "Nb", "Nb", "Nb", "Al", "Al", "Al", "Al", "Al", "Nb", "Nb", "Nb", "Nb", "Nb", "C", "C", "C", "C", "C", "Nb", "Nb", "Nb", "Nb", "Nb", "Al", "Al", "Al", "Al", "Al"], "cartesian_positions_angstrom": [[-2.247, 4.762, -14.495], [-3.007, 1.658, -14.484], [-5.372, 4.024, -14.433], [0.064, 2.42, -14.424], [3.11, 3.24, -14.392], [-0.971, 6.046, -13.333], [-4.043, 5.31, -13.304], [-1.749, 2.955, -13.284], [1.345, 3.718, -13.21], [0.547, 0.662, -13.151], [-3.56, 3.5, -12.155], [-0.428, 4.25, -12.127], [-2.732, 6.497, -12.071], [-1.254, 1.249, -12.015], [1.864, 1.928, -11.932], [0.003, 2.606, -10.127], [-3.851, 5.133, -10.124], [-3.814, 1.968, -10.07], [1.921, 1.931, -8.908], [-1.975, 5.78, -8.832], [-1.838, 1.913, -8.819], [-5.844, 3.865, -7.502], [1.997, 3.832, -7.495], [-1.916, 3.852, -7.469], [-3.873, 3.847, -6.147], [3.846, 3.845, -6.085], [0.033, 3.849, -6.141], [-3.846, 5.77, -4.76], [0.0, 1.923, -4.76], [0.0, 5.77, -4.76], [-1.923, 1.923, -3.4], [-1.923, 5.77, -3.4], [1.923, 1.923, -3.4], [-1.923, 3.846, -2.04], [-5.77, 3.846, -2.04], [1.923, 3.846, -2.04], [3.846, 3.846, -0.68], [0.0, 3.846, -0.68], [-3.846, 3.846, -0.68], [0.0, 1.923, 0.68], [0.0, 5.77, 0.68], [-3.846, 5.77, 0.68], [-1.923, 5.77, 2.04], [1.923, 1.923, 2.04], [-1.923, 1.923, 2.04], [-5.77, 3.846, 3.4], [1.923, 3.846, 3.4], [-1.923, 3.846, 3.4], [0.0, 3.846, 4.76], [-3.846, 3.846, 4.76], [0.0, 0.0, 4.76], [-0.005, 5.767, 6.156], [-3.802, 5.768, 6.129], [-0.046, 1.928, 6.099], [-5.782, 5.666, 7.374], [-1.932, 1.966, 7.498], [-1.898, 5.834, 7.576], [2.001, 3.714, 8.634], [-5.685, 3.935, 8.97], [-2.096, 4.271, 9.349], [-1.827, 1.874, 10.094], [-7.612, 3.881, 10.275], [0.238, 3.597, 10.376], [-4.098, 5.065, 10.411], [-0.607, 5.937, 10.483], [-2.28, 4.334, 12.314], [-5.39, 3.6, 12.414], [-0.058, 1.991, 12.443], [-4.646, 6.626, 12.464], [0.736, 5.079, 12.553], [-2.847, 6.111, 13.59], [-3.611, 3.08, 13.622], [-5.945, 5.353, 13.663], [-0.564, 3.779, 13.679], [-1.3, 0.716, 13.712], [-4.12, 4.821, 14.814], [-1.089, 5.61, 14.812], [-7.2, 4.044, 14.85], [-1.841, 2.543, 14.856], [1.25, 3.267, 14.875], [-5.405, 3.523, 17.037], [-2.367, 4.336, 17.038], [-0.057, 1.973, 17.044], [-4.635, 6.577, 17.042], [0.677, 5.098, 17.04], [-4.136, 4.825, 19.244], [-1.063, 5.599, 19.246], [1.246, 3.29, 19.218], [-7.211, 4.054, 19.231], [-1.835, 2.523, 19.227], [-5.931, 5.347, 20.427], [-2.853, 6.114, 20.44], [-0.543, 3.803, 20.426], [-1.314, 0.729, 20.419], [-3.62, 3.035, 20.44], [-5.413, 3.554, 21.634], [-2.332, 4.319, 21.634], [-0.026, 2.013, 21.619], [-4.646, 6.633, 21.624], [0.747, 5.087, 21.625], [-4.123, 4.858, 23.823], [-1.031, 5.615, 23.822], [1.264, 3.3, 23.823], [-7.208, 4.085, 23.823], [-1.799, 2.526, 23.822], [-5.418, 3.553, 26.01], [-2.335, 4.317, 26.006], [-0.027, 2.009, 26.026], [-4.649, 6.631, 26.022], [0.745, 5.082, 26.016], [-5.935, 5.344, 27.223], [-2.857, 6.113, 27.205], [-0.543, 3.8, 27.214], [-1.316, 0.723, 27.228], [-3.624, 3.032, 27.198], [-4.135, 4.818, 28.397], [-1.064, 5.594, 28.394], [1.244, 3.287, 28.433], [-7.213, 4.051, 28.422], [-1.837, 2.521, 28.407], [-5.389, 3.501, 30.603], [-2.354, 4.324, 30.609], [-0.095, 1.993, 30.604], [-4.629, 6.548, 30.6], [0.674, 5.124, 30.606]]}, "structure_relaxed_in_r2scan": {"lattice_angstrom": [[3.846, 3.846, 0.0], [-7.693, 3.846, 0.0], [3.526, -1.47, 47.279]], "species": ["Nb", "Nb", "Nb", "Nb", "Nb", "C", "C", "C", "C", "C", "Nb", "Nb", "Nb", "Nb", "Nb", "Si", "Si", "Si", "Si", "Si", "Si", "Si", "Si", "Si", "Si", "Si", "Si", "Si", "Si", "Si", "Si", "Si", "Si", "Si", "Si", "Si", "Si", "Si", "Si", "Si", "Si", "Si", "Si", "Si", "Si", "Si", "Si", "Si", "Si", "Si", "Si", "Si", "Si", "Si", "Si", "Si", "Si", "Si", "Si", "Si", "Nb", "Si", "Si", "Si", "Si", "Nb", "Nb", "Nb", "Nb", "Nb", "C", "C", "C", "C", "C", "Nb", "Nb", "Nb", "Nb", "Nb", "Al", "Al", "Al", "Al", "Al", "Nb", "Nb", "Nb", "Nb", "Nb", "C", "C", "C", "C", "C", "Nb", "Nb", "Nb", "Nb", "Nb", "Al", "Al", "Al", "Al", "Al", "Nb", "Nb", "Nb", "Nb", "Nb", "C", "C", "C", "C", "C", "Nb", "Nb", "Nb", "Nb", "Nb", "Al", "Al", "Al", "Al", "Al"], "cartesian_positions_angstrom": [[-2.264, 4.748, -14.491], [-3.037, 1.659, -14.472], [-5.388, 4.019, -14.459], [0.045, 2.424, -14.431], [3.092, 3.23, -14.41], [-1.005, 6.051, -13.319], [-4.062, 5.31, -13.303], [-1.757, 2.946, -13.272], [1.323, 3.716, -13.212], [0.536, 0.667, -13.177], [-3.576, 3.506, -12.164], [-0.434, 4.26, -12.125], [-2.758, 6.526, -12.077], [-1.253, 1.239, -12.032], [1.864, 1.927, -11.972], [-0.0, 2.594, -10.126], [-3.87, 5.111, -10.116], [-3.806, 1.985, -10.051], [1.921, 1.925, -8.895], [-1.983, 5.774, -8.83], [-1.833, 1.909, -8.8], [-5.847, 3.863, -7.496], [1.997, 3.817, -7.48], [-1.918, 3.848, -7.459], [-3.881, 3.85, -6.145], [3.848, 3.845, -6.076], [0.032, 3.846, -6.135], [-3.846, 5.77, -4.76], [0.0, 1.923, -4.76], [0.0, 5.77, -4.76], [-1.923, 1.923, -3.4], [-1.923, 5.77, -3.4], [1.923, 1.923, -3.4], [-1.923, 3.846, -2.04], [-5.77, 3.846, -2.04], [1.923, 3.846, -2.04], [3.846, 3.846, -0.68], [0.0, 3.846, -0.68], [-3.846, 3.846, -0.68], [0.0, 1.923, 0.68], [0.0, 5.77, 0.68], [-3.846, 5.77, 0.68], [-1.923, 5.77, 2.04], [1.923, 1.923, 2.04], [-1.923, 1.923, 2.04], [-5.77, 3.846, 3.4], [1.923, 3.846, 3.4], [-1.923, 3.846, 3.4], [0.0, 3.846, 4.76], [-3.846, 3.846, 4.76], [0.0, 0.0, 4.76], [-0.011, 5.767, 6.151], [-3.811, 5.769, 6.129], [-0.05, 1.925, 6.106], [-5.784, 5.661, 7.394], [-1.946, 1.956, 7.478], [-1.911, 5.82, 7.564], [1.974, 3.738, 8.594], [-5.638, 3.908, 8.992], [-2.062, 4.277, 9.342], [-1.791, 1.88, 10.081], [-7.609, 3.871, 10.249], [0.257, 3.598, 10.341], [-4.082, 5.135, 10.389], [-0.562, 5.933, 10.418], [-2.26, 4.337, 12.27], [-5.372, 3.594, 12.366], [-0.052, 1.993, 12.429], [-4.625, 6.65, 12.468], [0.745, 5.089, 12.528], [-2.834, 6.11, 13.561], [-3.611, 3.081, 13.583], [-5.926, 5.356, 13.62], [-0.55, 3.786, 13.656], [-1.296, 0.715, 13.675], [-4.109, 4.817, 14.778], [-1.082, 5.607, 14.784], [-7.181, 4.044, 14.814], [-1.836, 2.541, 14.824], [1.258, 3.273, 14.853], [-5.419, 3.524, 17.012], [-2.37, 4.323, 17.012], [-0.07, 1.959, 17.018], [-4.646, 6.571, 17.016], [0.681, 5.084, 17.017], [-4.132, 4.822, 19.222], [-1.062, 5.595, 19.222], [1.254, 3.287, 19.194], [-7.206, 4.053, 19.208], [-1.829, 2.522, 19.204], [-5.927, 5.347, 20.41], [-2.852, 6.116, 20.423], [-0.541, 3.807, 20.41], [-1.312, 0.731, 20.404], [-3.618, 3.037, 20.421], [-5.417, 3.561, 21.624], [-2.335, 4.324, 21.624], [-0.028, 2.022, 21.607], [-4.648, 6.639, 21.615], [0.744, 5.094, 21.613], [-4.105, 4.871, 23.817], [-1.016, 5.628, 23.817], [1.275, 3.316, 23.817], [-7.19, 4.099, 23.817], [-1.786, 2.541, 23.816], [-5.419, 3.562, 26.012], [-2.336, 4.325, 26.011], [-0.029, 2.022, 26.028], [-4.649, 6.639, 26.021], [0.745, 5.094, 26.021], [-5.93, 5.347, 27.225], [-2.854, 6.115, 27.212], [-0.542, 3.805, 27.222], [-1.312, 0.727, 27.233], [-3.62, 3.038, 27.212], [-4.135, 4.821, 28.412], [-1.064, 5.593, 28.407], [1.248, 3.288, 28.438], [-7.208, 4.05, 28.429], [-1.833, 2.522, 28.426], [-5.411, 3.503, 30.62], [-2.363, 4.329, 30.62], [-0.083, 1.972, 30.618], [-4.657, 6.56, 30.616], [0.67, 5.082, 30.62]]}}, {"contact_face": "(0001)", "contact_strains_percent": [1.1, -2.7], "area_angstrom2": 74.0, "formula": "C36Al27Nb74Si85", "electron_barrier_eV": 0.25, "hole_barrier_eV": 0.87, "interface_energy_J_per_m2": 0.74, "depth_of_the_deepest_atom_whose_bonding_differs_from_the_bulks_angstrom": 4.0, "k_mesh": [6, 2, 1], "largest_force_eV_per_angstrom": 0.046, "relaxation_settled": true, "thickest_mixed_layer_angstrom": 0.6, "contact_atoms": 137, "contact_atoms_over_3.6_angstrom_from_the_semiconductors": 109, "structure_from_the_learned_potential": {"lattice_angstrom": [[3.846, 3.846, 0.0], [-11.539, 7.693, 0.0], [-4.356, 0.483, 49.083]], "species": ["Nb", "Nb", "Nb", "Nb", "Nb", "Nb", "Nb", "Nb", "Nb", "C", "C", "C", "C", "C", "C", "C", "C", "C", "Nb", "Nb", "Nb", "Nb", "Nb", "Nb", "Nb", "Nb", "Nb", "Si", "Si", "Si", "Si", "Si", "Nb", "Si", "Si", "Si", "Si", "Si", "Si", "Si", "Si", "Si", "Si", "Si", "Si", "Si", "Si", "Si", "Si", "Si", "Si", "Si", "Si", "Si", "Si", "Si", "Si", "Si", "Si", "Si", "Si", "Si", "Si", "Si", "Si", "Si", "Si", "Si", "Si", "Si", "Si", "Si", "Si", "Si", "Si", "Si", "Si", "Si", "Si", "Si", "Si", "Si", "Si", "Si", "Si", "Si", "Si", "Si", "Si", "Si", "Si", "Si", "Si", "Si", "Si", "Si", "Si", "Si", "Si", "Si", "Si", "Si", "Si", "Si", "Si", "Si", "Si", "Si", "Nb", "Si", "Si", "Si", "Si", "Si", "Nb", "Nb", "Nb", "Nb", "Nb", "Nb", "Nb", "Nb", "Nb", "C", "C", "C", "C", "C", "C", "C", "C", "C", "Nb", "Nb", "Nb", "Nb", "Nb", "Nb", "Nb", "Nb", "Nb", "Al", "Al", "Al", "Al", "Al", "Al", "Al", "Al", "Al", "Nb", "Nb", "Nb", "Nb", "Nb", "Nb", "Nb", "Nb", "Nb", "C", "C", "C", "C", "C", "C", "C", "C", "C", "Nb", "Nb", "Nb", "Nb", "Nb", "Nb", "Nb", "Nb", "Nb", "Al", "Al", "Al", "Al", "Al", "Al", "Al", "Al", "Al", "Nb", "Nb", "Nb", "Nb", "Nb", "Nb", "Nb", "Nb", "Nb", "C", "C", "C", "C", "C", "C", "C", "C", "C", "Nb", "Nb", "Nb", "Nb", "Nb", "Nb", "Nb", "Nb", "Nb", "Al", "Al", "Al", "Al", "Al", "Al", "Al", "Al", "Al"], "cartesian_positions_angstrom": [[-2.612, 5.211, -14.635], [0.389, 6.042, -14.618], [-5.635, 4.382, -14.613], [-6.89, 9.467, -14.588], [-0.494, 3.068, -14.591], [-9.889, 8.628, -14.583], [-4.774, 7.372, -14.576], [2.491, 3.946, -14.567], [-7.744, 6.482, -14.569], [-1.356, 6.473, -13.408], [-4.32, 5.665, -13.394], [-8.63, 9.904, -13.356], [-2.19, 3.472, -13.343], [-9.472, 6.884, -13.323], [-0.082, 1.406, -13.324], [0.778, 4.35, -13.299], [-6.462, 7.746, -13.277], [-3.486, 8.635, -13.277], [-3.929, 3.904, -12.243], [-7.366, 11.197, -12.149], [-8.174, 8.182, -12.121], [-3.037, 6.886, -12.129], [-0.923, 4.774, -12.09], [1.204, 2.641, -12.03], [-5.192, 9.083, -12.026], [-5.982, 6.026, -11.996], [-1.78, 1.804, -11.923], [-0.04, 6.367, -10.142], [-3.964, 5.378, -10.129], [-7.746, 6.545, -10.1], [0.17, 1.134, -10.075], [-7.57, 9.619, -10.049], [0.022, 3.768, -9.56], [-1.876, 1.857, -8.983], [-2.015, 5.756, -8.922], [-5.858, 5.827, -8.875], [-9.524, 9.641, -8.778], [-5.654, 9.608, -8.765], [-1.897, 3.809, -7.544], [-1.991, 7.692, -7.544], [1.88, 3.875, -7.449], [-9.607, 7.709, -7.442], [-5.7, 7.686, -7.445], [-7.693, 11.546, -6.12], [-3.82, 7.682, -6.084], [-7.663, 7.701, -6.117], [-0.032, 3.849, -6.093], [-3.871, 3.841, -6.193], [0.0, 1.923, -4.76], [-7.693, 5.77, -4.76], [-7.693, 9.616, -4.76], [0.0, 5.77, -4.76], [-3.846, 5.77, -4.76], [-5.77, 9.616, -3.4], [-1.923, 5.77, -3.4], [-5.77, 5.77, -3.4], [1.923, 1.923, -3.4], [-1.923, 1.923, -3.4], [-9.616, 7.693, -2.04], [-1.923, 7.693, -2.04], [-5.77, 7.693, -2.04], [1.923, 3.846, -2.04], [-1.923, 3.846, -2.04], [-3.846, 7.693, -0.68], [0.0, 3.846, -0.68], [-3.846, 3.846, -0.68], [-7.693, 7.693, -0.68], [3.846, 3.846, -0.68], [-7.693, 5.77, 0.68], [0.0, 5.77, 0.68], [-3.846, 5.77, 0.68], [-7.693, 9.616, 0.68], [0.0, 1.923, 0.68], [-1.923, 5.77, 2.04], [-9.616, 9.616, 2.04], [-1.923, 1.923, 2.04], [-5.77, 5.77, 2.04], [-5.77, 9.616, 2.04], [-1.923, 7.693, 3.4], [1.923, 3.846, 3.4], [-1.923, 3.846, 3.4], [-5.77, 7.693, 3.4], [-9.616, 7.693, 3.4], [0.0, 3.846, 4.76], [-7.693, 7.693, 4.76], [3.846, 3.846, 4.76], [-3.846, 3.846, 4.76], [-3.846, 7.693, 4.76], [-0.009, 5.763, 6.111], [-7.733, 9.625, 6.13], [0.034, 1.916, 6.137], [-3.846, 5.766, 6.118], [-7.687, 5.776, 6.113], [-5.792, 9.642, 7.428], [-1.917, 1.887, 7.437], [-1.92, 5.763, 7.48], [-5.762, 5.794, 7.477], [-9.622, 9.581, 7.583], [-5.784, 7.763, 8.796], [-1.903, 3.791, 8.804], [-5.756, 3.848, 8.805], [1.885, 3.879, 8.899], [-9.621, 7.606, 8.912], [-3.865, 7.796, 10.119], [-3.824, 3.925, 10.148], [-7.635, 7.589, 10.236], [-7.716, 11.44, 10.286], [-0.069, 3.877, 10.33], [-2.02, 1.934, 10.924], [-3.86, 5.883, 11.407], [-0.812, 5.908, 11.424], [-6.914, 5.701, 11.45], [-8.101, 9.484, 11.482], [0.588, 1.879, 11.495], [-0.135, 3.967, 13.27], [-7.45, 7.462, 13.343], [-4.39, 8.252, 13.367], [-3.146, 3.111, 13.378], [-1.01, 0.981, 13.439], [-6.586, 10.409, 13.478], [-5.295, 5.272, 13.471], [-2.278, 6.08, 13.5], [-9.57, 9.517, 13.594], [-8.688, 6.112, 14.631], [-5.73, 6.985, 14.633], [-1.437, 2.682, 14.651], [-0.534, 5.669, 14.68], [-2.749, 7.822, 14.68], [1.533, 3.561, 14.696], [-3.574, 4.818, 14.712], [-7.812, 9.127, 14.748], [-10.849, 8.245, 14.759], [-1.838, 4.395, 15.916], [-6.994, 5.703, 15.921], [-6.104, 8.673, 15.928], [-4.85, 3.556, 15.933], [1.132, 5.258, 15.94], [-4.01, 6.555, 15.94], [-9.096, 7.81, 15.962], [0.259, 2.294, 15.966], [-8.265, 10.833, 15.984], [-6.537, 10.389, 18.202], [-7.388, 7.408, 18.2], [-1.003, 1.013, 18.21], [-9.548, 9.54, 18.204], [-3.13, 3.142, 18.189], [-0.145, 4.004, 18.202], [-5.274, 5.27, 18.19], [-2.278, 6.12, 18.185], [-4.404, 8.269, 18.197], [-9.115, 7.831, 20.452], [-6.121, 8.686, 20.455], [0.284, 2.279, 20.453], [-8.262, 10.824, 20.45], [-1.854, 4.416, 20.453], [1.138, 5.272, 20.453], [-3.988, 6.549, 20.449], [-4.845, 3.558, 20.448], [-6.977, 5.695, 20.454], [-10.833, 8.254, 21.705], [-7.84, 9.109, 21.707], [-1.431, 2.699, 21.708], [1.561, 3.554, 21.706], [-3.57, 4.834, 21.707], [-0.578, 5.69, 21.708], [-5.702, 6.97, 21.709], [-2.713, 7.825, 21.708], [-8.694, 6.117, 21.709], [-6.563, 10.385, 22.959], [-7.417, 7.393, 22.96], [-1.007, 0.982, 22.958], [-9.555, 9.53, 22.958], [-3.145, 3.119, 22.959], [-0.153, 3.974, 22.959], [-5.281, 5.255, 22.959], [-2.29, 6.11, 22.959], [-4.425, 8.247, 22.96], [-9.136, 7.812, 25.212], [-6.144, 8.666, 25.213], [0.266, 2.255, 25.212], [-8.282, 10.803, 25.212], [-1.871, 4.392, 25.213], [1.12, 5.246, 25.212], [-4.008, 6.529, 25.214], [-4.863, 3.537, 25.213], [-6.999, 5.674, 25.214], [-6.567, 10.38, 27.466], [-7.422, 7.388, 27.467], [-1.013, 0.978, 27.466], [-9.56, 9.526, 27.466], [-3.148, 3.114, 27.466], [-0.157, 3.968, 27.466], [-5.286, 5.252, 27.468], [-2.294, 6.106, 27.467], [-4.43, 8.243, 27.468], [-10.837, 8.252, 28.72], [-7.844, 9.107, 28.72], [-1.434, 2.692, 28.721], [1.556, 3.549, 28.721], [-3.57, 4.831, 28.721], [-0.578, 5.684, 28.721], [-5.708, 6.969, 28.724], [-2.715, 7.824, 28.724], [-8.699, 6.114, 28.722], [-9.12, 7.832, 29.97], [-6.129, 8.685, 29.974], [0.282, 2.272, 29.976], [-8.265, 10.822, 29.971], [-1.852, 4.407, 29.972], [1.138, 5.262, 29.977], [-3.989, 6.545, 29.973], [-4.842, 3.552, 29.972], [-6.983, 5.691, 29.976], [-6.552, 10.417, 32.226], [-7.416, 7.42, 32.223], [-0.997, 0.991, 32.235], [-9.537, 9.553, 32.229], [-3.125, 3.135, 32.235], [-0.145, 3.986, 32.239], [-5.252, 5.261, 32.216], [-2.262, 6.119, 32.223], [-4.418, 8.256, 32.221]]}, "structure_relaxed_in_r2scan": {"lattice_angstrom": [[3.846, 3.846, 0.0], [-11.539, 7.693, 0.0], [-4.405, 0.481, 49.077]], "species": ["Nb", "Nb", "Nb", "Nb", "Nb", "Nb", "Nb", "Nb", "Nb", "C", "C", "C", "C", "C", "C", "C", "C", "C", "Nb", "Nb", "Nb", "Nb", "Nb", "Nb", "Nb", "Nb", "Nb", "Si", "Si", "Si", "Si", "Si", "Nb", "Si", "Si", "Si", "Si", "Si", "Si", "Si", "Si", "Si", "Si", "Si", "Si", "Si", "Si", "Si", "Si", "Si", "Si", "Si", "Si", "Si", "Si", "Si", "Si", "Si", "Si", "Si", "Si", "Si", "Si", "Si", "Si", "Si", "Si", "Si", "Si", "Si", "Si", "Si", "Si", "Si", "Si", "Si", "Si", "Si", "Si", "Si", "Si", "Si", "Si", "Si", "Si", "Si", "Si", "Si", "Si", "Si", "Si", "Si", "Si", "Si", "Si", "Si", "Si", "Si", "Si", "Si", "Si", "Si", "Si", "Si", "Si", "Si", "Si", "Si", "Nb", "Si", "Si", "Si", "Si", "Si", "Nb", "Nb", "Nb", "Nb", "Nb", "Nb", "Nb", "Nb", "Nb", "C", "C", "C", "C", "C", "C", "C", "C", "C", "Nb", "Nb", "Nb", "Nb", "Nb", "Nb", "Nb", "Nb", "Nb", "Al", "Al", "Al", "Al", "Al", "Al", "Al", "Al", "Al", "Nb", "Nb", "Nb", "Nb", "Nb", "Nb", "Nb", "Nb", "Nb", "C", "C", "C", "C", "C", "C", "C", "C", "C", "Nb", "Nb", "Nb", "Nb", "Nb", "Nb", "Nb", "Nb", "Nb", "Al", "Al", "Al", "Al", "Al", "Al", "Al", "Al", "Al", "Nb", "Nb", "Nb", "Nb", "Nb", "Nb", "Nb", "Nb", "Nb", "C", "C", "C", "C", "C", "C", "C", "C", "C", "Nb", "Nb", "Nb", "Nb", "Nb", "Nb", "Nb", "Nb", "Nb", "Al", "Al", "Al", "Al", "Al", "Al", "Al", "Al", "Al"], "cartesian_positions_angstrom": [[-2.557, 5.225, -14.643], [0.453, 6.063, -14.602], [-5.566, 4.392, -14.614], [-6.836, 9.503, -14.592], [-0.418, 3.101, -14.57], [-9.838, 8.66, -14.576], [-4.704, 7.398, -14.584], [2.557, 3.977, -14.566], [-7.686, 6.511, -14.575], [-1.305, 6.503, -13.414], [-4.256, 5.686, -13.397], [-8.566, 9.933, -13.35], [-2.131, 3.492, -13.342], [-9.407, 6.916, -13.326], [-0.026, 1.416, -13.301], [0.843, 4.362, -13.279], [-6.41, 7.768, -13.309], [-3.431, 8.647, -13.296], [-3.867, 3.912, -12.216], [-7.306, 11.197, -12.134], [-8.099, 8.196, -12.113], [-2.993, 6.901, -12.108], [-0.875, 4.798, -12.095], [1.258, 2.657, -11.991], [-5.146, 9.089, -12.049], [-5.934, 6.049, -12.044], [-1.738, 1.812, -11.91], [-0.055, 6.366, -10.131], [-3.968, 5.404, -10.109], [-7.706, 6.487, -10.106], [0.122, 1.079, -10.031], [-7.574, 9.652, -10.036], [0.031, 3.786, -9.577], [-1.874, 1.844, -9.003], [-2.003, 5.771, -8.901], [-5.848, 5.812, -8.835], [-9.539, 9.638, -8.807], [-5.637, 9.586, -8.784], [-1.917, 3.824, -7.539], [-1.994, 7.686, -7.51], [1.901, 3.86, -7.448], [-9.598, 7.693, -7.466], [-5.699, 7.679, -7.433], [-7.68, 11.547, -6.121], [-3.826, 7.684, -6.07], [-7.664, 7.701, -6.118], [-0.028, 3.849, -6.116], [-3.871, 3.836, -6.178], [0.0, 1.923, -4.76], [-7.693, 5.77, -4.76], [-7.693, 9.616, -4.76], [0.0, 5.77, -4.76], [-3.846, 5.77, -4.76], [-5.77, 9.616, -3.4], [-1.923, 5.77, -3.4], [-5.77, 5.77, -3.4], [1.923, 1.923, -3.4], [-1.923, 1.923, -3.4], [-9.616, 7.693, -2.04], [-1.923, 7.693, -2.04], [-5.77, 7.693, -2.04], [1.923, 3.846, -2.04], [-1.923, 3.846, -2.04], [-3.846, 7.693, -0.68], [0.0, 3.846, -0.68], [-3.846, 3.846, -0.68], [-7.693, 7.693, -0.68], [3.846, 3.846, -0.68], [-7.693, 5.77, 0.68], [0.0, 5.77, 0.68], [-3.846, 5.77, 0.68], [-7.693, 9.616, 0.68], [0.0, 1.923, 0.68], [-1.923, 5.77, 2.04], [-9.616, 9.616, 2.04], [-1.923, 1.923, 2.04], [-5.77, 5.77, 2.04], [-5.77, 9.616, 2.04], [-1.923, 7.693, 3.4], [1.923, 3.846, 3.4], [-1.923, 3.846, 3.4], [-5.77, 7.693, 3.4], [-9.616, 7.693, 3.4], [0.0, 3.846, 4.76], [-7.693, 7.693, 4.76], [3.846, 3.846, 4.76], [-3.846, 3.846, 4.76], [-3.846, 7.693, 4.76], [0.002, 5.762, 6.12], [-7.744, 9.623, 6.123], [0.016, 1.912, 6.139], [-3.845, 5.765, 6.12], [-7.685, 5.772, 6.107], [-5.796, 9.628, 7.405], [-1.919, 1.879, 7.478], [-1.915, 5.766, 7.478], [-5.764, 5.787, 7.476], [-9.638, 9.579, 7.57], [-5.795, 7.758, 8.779], [-1.921, 3.808, 8.807], [-5.779, 3.849, 8.821], [1.896, 3.845, 8.914], [-9.638, 7.594, 8.875], [-3.891, 7.803, 10.135], [-3.837, 3.902, 10.165], [-7.658, 7.586, 10.189], [-7.697, 11.438, 10.285], [-0.093, 3.879, 10.362], [-2.001, 1.936, 10.936], [-3.822, 5.867, 11.394], [-0.867, 5.873, 11.388], [-6.992, 5.725, 11.463], [-8.079, 9.459, 11.466], [0.594, 1.86, 11.482], [-0.129, 3.995, 13.26], [-7.43, 7.495, 13.395], [-4.39, 8.282, 13.406], [-3.135, 3.137, 13.35], [-0.986, 1.014, 13.44], [-6.574, 10.44, 13.457], [-5.283, 5.323, 13.466], [-2.282, 6.118, 13.495], [-9.561, 9.564, 13.573], [-8.679, 6.151, 14.649], [-5.709, 7.017, 14.66], [-1.422, 2.727, 14.632], [-0.526, 5.702, 14.661], [-2.719, 7.864, 14.682], [1.552, 3.605, 14.694], [-3.549, 4.856, 14.706], [-7.79, 9.172, 14.75], [-10.821, 8.278, 14.763], [-1.813, 4.438, 15.918], [-6.968, 5.74, 15.927], [-6.082, 8.724, 15.934], [-4.823, 3.586, 15.931], [1.164, 5.313, 15.926], [-3.98, 6.586, 15.947], [-9.087, 7.861, 15.967], [0.278, 2.34, 15.954], [-8.252, 10.875, 15.993], [-6.503, 10.445, 18.205], [-7.347, 7.461, 18.2], [-0.97, 1.069, 18.21], [-9.524, 9.587, 18.209], [-3.091, 3.196, 18.187], [-0.09, 4.06, 18.198], [-5.246, 5.314, 18.192], [-2.24, 6.163, 18.187], [-4.366, 8.321, 18.199], [-9.096, 7.863, 20.449], [-6.105, 8.717, 20.45], [0.303, 2.311, 20.449], [-8.244, 10.857, 20.443], [-1.834, 4.443, 20.446], [1.156, 5.303, 20.449], [-3.971, 6.579, 20.44], [-4.827, 3.588, 20.442], [-6.961, 5.726, 20.448], [-10.821, 8.278, 21.704], [-7.829, 9.134, 21.706], [-1.42, 2.723, 21.709], [1.573, 3.578, 21.706], [-3.558, 4.857, 21.702], [-0.566, 5.713, 21.706], [-5.691, 6.994, 21.707], [-2.702, 7.848, 21.704], [-8.684, 6.14, 21.708], [-6.561, 10.4, 22.966], [-7.414, 7.408, 22.968], [-1.005, 0.998, 22.966], [-9.552, 9.546, 22.966], [-3.144, 3.136, 22.966], [-0.151, 3.991, 22.967], [-5.28, 5.27, 22.965], [-2.289, 6.126, 22.965], [-4.424, 8.262, 22.967], [-9.147, 7.814, 25.215], [-6.156, 8.667, 25.216], [0.254, 2.255, 25.215], [-8.294, 10.805, 25.215], [-1.883, 4.392, 25.216], [1.11, 5.248, 25.216], [-4.021, 6.529, 25.215], [-4.875, 3.538, 25.216], [-7.01, 5.675, 25.216], [-6.563, 10.399, 27.463], [-7.418, 7.405, 27.466], [-1.009, 0.994, 27.466], [-9.556, 9.543, 27.464], [-3.144, 3.128, 27.466], [-0.153, 3.983, 27.466], [-5.282, 5.268, 27.466], [-2.289, 6.122, 27.464], [-4.426, 8.26, 27.466], [-10.826, 8.274, 28.723], [-7.833, 9.128, 28.721], [-1.423, 2.715, 28.728], [1.568, 3.571, 28.727], [-3.558, 4.851, 28.722], [-0.568, 5.705, 28.724], [-5.695, 6.99, 28.727], [-2.703, 7.845, 28.725], [-8.686, 6.136, 28.725], [-9.104, 7.861, 29.981], [-6.113, 8.716, 29.982], [0.298, 2.301, 29.99], [-8.248, 10.85, 29.983], [-1.837, 4.438, 29.986], [1.153, 5.292, 29.991], [-3.971, 6.573, 29.981], [-4.824, 3.58, 29.982], [-6.964, 5.72, 29.989], [-6.518, 10.462, 32.229], [-7.382, 7.459, 32.225], [-0.969, 1.026, 32.239], [-9.505, 9.597, 32.231], [-3.088, 3.177, 32.245], [-0.118, 4.03, 32.244], [-5.216, 5.297, 32.221], [-2.225, 6.179, 32.234], [-4.394, 8.283, 32.221]]}}], "notes_on_the_results": {"notes": ["the search could add or remove atoms at the chemical potentials given, as if from a reservoir, and the interface energy includes what that gained; had the two crystals been their only source, with pure elements left over, the same cells would give 1.57 J/m², or less if those elements reacted in turn"]}, "run_times": ["structure search with the learned potential PET-MAD, 3 runs (125 to 256 atoms): 442 to 1,284 s each on 16 vCPUs (AMD EPYC, Intel Xeon).", "r²SCAN relaxation in our DFT code, 2 runs (125 to 222 atoms): 140 to 713 s each on 16 vCPUs (AMD EPYC, Intel Xeon).", "r²SCAN single point in our DFT code (125 atoms): 645 s on 16 vCPUs (AMD EPYC).", "r²SCAN single point in our DFT code (222 atoms): 203 s on 16 vCPUs (AMD EPYC)."]}